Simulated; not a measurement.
{"subject": "Diffusion of one Y adatom on bare β-Mo₂N(001)", "series": ["Adatoms on bare β-Mo₂N(001), in which the adatom changes", "Y adatoms on bare faces of compounds and semiconductors, in which the substrate changes"], "substrate": "The cell has Mo₆₄N₃₂ and one adatom, in 12.01 × 12.01 Å at 90°, and is 21.9 Å high. The slab was cut from the bulk crystal, with 4 atomic layers. The lowest 2 are held at the bulk's places. The best arrangements from annealing with the learned potential PET-MAD-S were at most 0.01 eV lower in DFT. Its lattice constants are r²SCAN+rVV10's. In r²SCAN+rVV10 this slab is slightly lower with weak magnetic moments, which may be an artefact of the functional. The clean slab was relaxed in each semilocal method, also from one random shake, which found nothing lower by over 0.02 eV.", "method": {"rev-vdW-DF2": "Plane-wave PAW in the DFT code, with a cutoff of 510 eV (the middle of a smooth one), 3 × 3 k-points centred on Γ, Gaussian smearing of 0.15 eV extrapolated to zero, and a dipole correction. Sites and saddles were run without spin, unless a test of each found a lower magnetic state. Each site and saddle is converged to 0.03 eV/Å on DFT's own forces, and each saddle's DFT curvature along its path is negative or nearly zero, unless a doubt says otherwise. Forces had an SCF tolerance of 1e-6 eV an atom, which is looser than the default. Each energy had the default, and the program's search for lower electronic states. In a magnetic slab that search keeps the order of the slab's moments.", "r²SCAN+rVV10": "Converged in the same way in the same cell, with a cutoff of 510 eV. Its points began at rev-vdW-DF2's, and it had no search of its own for other sites or paths.", "RPBE": "Converged in the same way in the same cell, with a cutoff of 510 eV. rev-vdW-DF2's points didn't give its barriers, so it had a search of its own, from those paths.", "search": "The learned potential PET-MAD-S v1.6.0 and then PET-OMAD-S v1.0.0, corrected to this case's 21 rev-vdW-DF2 points, proposed the structures. From 9 unlike places it found 2 sites and traced 1 path between sites. Exchange with the surface's atoms isn't covered. Every energy here is DFT's, but which sites a saddle joins, and the stability of each point in other directions, rest on that corrected potential.", "left_out": "The energies have no zero-point or thermal part, and no spin–orbit coupling. The cell is neutral, and the surface has no defects but those named."}, "known_errors": ["Against 87 measured barriers on flat faces, mostly of metals, r²SCAN+rVV10's median error is 26% (0.08 eV), more often too high than too low, which misses our mark of 20%. Between cases that share an adatom or a substrate and differ by over 0.1 eV, it has the right order in 169 of 186 pairs, with a mean error of 47% of the mean difference. The measurements have errors too, and those of different laboratories sometimes differ severalfold. Only 9 of them aren't on metals (Ge(001), Si(001), TiO2(110), graphene), and there the median error is 31% (0.09 eV), or 26% in PBEsol.", "Against 26 measured adsorption energies of metal atoms, nearly all on metals, r²SCAN+rVV10's median error is 26% (0.53 eV; always guessing the measured median gives 15%), and it binds too strongly in 21. That misses our mark of 10%.", "A harder search from other starts, begun on another potential, was made for 19 random cases of this sort (4 slower ones, on the less symmetric faces above all, had not ended, and may do worse). It changed 1 of 18 barriers by over 0.03 eV (+0.12 eV), and 3 more had a value in only one of the searches. Rearranged structures are only met by chance, and it met one over 0.1 eV below the usual search's lowest in 4 of those cases. In one its lowest site was 0.1 eV (3%) lower.", "Thicker or wider slabs of this sort weren't tried with an adatom."], "meanings": "An adsorption energy is from the clean slab and the free atom, and is negative where the atom binds. A barrier for hopping is the highest saddle on the lowest route that was found from the adatom's lowest site to a copy of it, less that site's energy. A structure counts as rearranged, and not as a site, if an atom of the slab has left its place, or if the adatom lies over 2 Å below where it would touch the slab from above (by covalent radii).", "doubts": ["Some of these results are doubtful; see the notes after them."], "energies_eV": {"barrier for hopping, in the easiest direction": {"rev-vdW-DF2": 0.611, "r²SCAN+rVV10": 0.85, "RPBE": 0.612}, "adsorption energy": {"rev-vdW-DF2": -4.664, "r²SCAN+rVV10": -4.813, "RPBE": -3.847}}, "agreement_between_methods": ["The barrier for hopping spans 0.239 eV among these 3 methods, or 35% of their mean size.", "The adsorption energy spans 0.966 eV among these 3 methods, or 22% of their mean size.", "They agree on the sign of each energy that more than one of them gives."], "rates_per_second": {"about": "At 25, 100, 250 and 400 °C, for crossing one copy of that saddle from the site that its barrier counts from, by transition-state theory with no tunnelling or recrossing. Every method takes rev-vdW-DF2's prefactors, which treat the adatom alone, on a held slab, as a quantum harmonic oscillator. The prefactors haven't been checked against measurements, and an error of 0.1 eV in a barrier changes a rate 49-fold at 25 °C and 5.6-fold at 400 °C.", "hopping, in the easiest direction": {"prefactor": "1.5e12, 1.4e12, 1.4e12, 1.4e12 (from vibrations of 1.4, 2.1 and 6.2 THz at the site, and 2.7 and 4.6 THz across the saddle)", "rev-vdW-DF2": "6.8e1, 8.1e3, 1.9e6, 3.8e7", "r²SCAN+rVV10": "6.2e-3, 4.8e0, 9.3e3, 6.2e5", "RPBE": "6.6e1, 7.8e3, 1.8e6, 3.7e7", "fastest_over_slowest": "1.1e4, 1.7e3, 2.0e2, 62"}}, "routes_in_rev-vdW-DF2": {"barrier for hopping, in the easiest direction": "Routes of this height span the whole plane. On the corrected potential one of them has 2 moves, of 3.0 and 3.0 Å, and advances by (-3.0, 3.0) Å."}, "sites_and_saddles_in_rev-vdW-DF2": {"lowest site": {"nearest_neighbours_A": "1 N at 2.17, 2 Mo at 3.10, 2 Mo at 3.12", "height_over_the_clean_slab's_outermost_atom_A": 1.9, "most_displaced_atom_of_the_slab": "N, by 0.26 Å", "adatom's_Bader_charge_e": 1.08, "adatom's_Hirshfeld_moment_muB": 0.0, "change_in_the_work_function_eV": -0.65, "atoms_around_the_adatom_A": "Y 0.00 0.00 0.00; N 0.00 0.00 -2.17; Mo -1.51 1.51 -2.24; Mo 1.52 -1.51 -2.24; Mo 1.59 1.59 -2.16; Mo -1.59 -1.59 -2.16; Mo 0.00 0.00 -4.19"}, "saddle of the hop": {"energy_over_the_lowest_site_eV": 0.611, "nearest_neighbours_A": "1 Mo at 2.70, 1 N at 2.71, 1 Mo at 2.83", "height_over_the_clean_slab's_outermost_atom_A": 1.89, "most_displaced_atom_of_the_slab": "N, by 0.10 Å", "adatom's_Bader_charge_e": 1.01, "adatom's_Hirshfeld_moment_muB": 0.0, "change_in_the_work_function_eV": -0.55, "adatom's_rough_share_of_the_motion_along_the_path": 0.96, "atoms_around_the_adatom_A": "Y 0.00 0.00 0.00; Mo 0.44 1.36 -2.29; N 1.94 -0.20 -1.89; Mo 0.42 -1.78 -2.16; Mo -2.53 1.27 -2.15; N -1.10 2.87 -1.97; Mo -2.52 -1.65 -2.22; N -1.08 -3.25 -1.92; Mo -1.09 -0.23 -3.97"}, "other site 1": {"energy_over_the_lowest_site_eV": 0.449, "nearest_neighbours_A": "2 Mo at 2.94, 2 Mo at 2.96", "height_over_the_clean_slab's_outermost_atom_A": 1.73, "most_displaced_atom_of_the_slab": "N, by 0.07 Å", "adatom's_Bader_charge_e": 0.99, "adatom's_Hirshfeld_moment_muB": 0.0, "change_in_the_work_function_eV": -0.5, "atoms_around_the_adatom_A": "Y 0.00 0.00 0.00; Mo -1.52 1.52 -2.00; Mo 1.52 -1.52 -2.00; Mo 1.50 1.50 -2.06; Mo -1.50 -1.50 -2.06; N -0.02 3.05 -1.78; N 3.05 -0.02 -1.78; N -3.06 0.01 -1.78; N 0.01 -3.06 -1.78; Mo 0.00 0.00 -3.77"}}, "in_the_other_searches": {"RPBE": {"lowest site": {"nearest_neighbours_A": "1 N at 2.18, 2 Mo at 3.12, 2 Mo at 3.14", "size_of_the_adatom's_moment_muB": 0.0}, "saddle of the easiest hop": {"nearest_neighbours_A": "1 Mo at 2.72, 1 N at 2.74, 1 Mo at 2.86", "size_of_the_adatom's_moment_muB": 0.0}}}, "clean_surface": {"work_function_eV": {"rev-vdW-DF2": 4.14, "r²SCAN+rVV10": 3.77, "RPBE": 3.64}, "top_layer's_d_band_centre_from_the_Fermi_level_eV": {"rev-vdW-DF2": {"Mo": -0.27}}, "largest_Hirshfeld_moment_of_an_atom_muB": {"rev-vdW-DF2": 0.0, "r²SCAN+rVV10": 0.51, "RPBE": 0.0}}, "free_atom": {"moment_muB": {"rev-vdW-DF2": 1.0, "r²SCAN+rVV10": 1.0, "RPBE": 1.0}}, "notes_on_the_results": {"doubts": ["The clean slab is magnetic in r²SCAN+rVV10 (up to 0.51 μB on an atom), but not in rev-vdW-DF2 and RPBE. That magnetism may be an error of the functional, which its values then carry."]}, "run_times": ["r²SCAN+rVV10 relaxation of a clean slab (96 atoms): 3,805 s on 16 vCPUs (AMD EPYC).", "rev-vdW-DF2 relaxation of a clean slab, 2 runs (96 atoms): 217 to 707 s each on 16 vCPUs (AMD EPYC).", "search for sites and paths on the learned potential PET-MAD-S v1.6.0 (97 atoms): 396 s on 8 vCPUs (AMD EPYC).", "rev-vdW-DF2 single points that steer the search in the DFT code, 5 runs (97 atoms): 11 to 27 s each on one H100.", "search for sites and paths on the learned potential PET-OMAD-S v1.0.0, corrected to the DFT points so far, 5 runs (97 atoms): 110 to 252 s each on 8 vCPUs (AMD EPYC, Intel Xeon).", "rev-vdW-DF2 points that settle a minimum, and its search for lower states, in the DFT code, 2 runs (97 atoms): 45 to 54 s each on one H100.", "rev-vdW-DF2 points that settle a saddle, and its search for lower states, in the DFT code (97 atoms): 52 s on one H100.", "rev-vdW-DF2 single point of a clean slab, with the search for lower states, in the DFT code (96 atoms): 525 s on 16 vCPUs (AMD EPYC).", "rev-vdW-DF2 states of a free atom in the DFT code (1 atoms): 54 s on 8 vCPUs (AMD EPYC 9755).", "rev-vdW-DF2 single points for the adatom's vibrations in the DFT code, 2 runs (97 atoms): 28 to 41 s each on one H100.", "r²SCAN+rVV10 single point of a clean slab, with the search for lower states, in the DFT code (96 atoms): 1,159 s on 16 vCPUs (AMD EPYC).", "r²SCAN+rVV10 states of a free atom in the DFT code (1 atoms): 197 s on 8 vCPUs (Intel Xeon).", "r²SCAN+rVV10 points that settle a minimum, and its search for lower states, in the DFT code (97 atoms): 79 s on one H100.", "r²SCAN+rVV10 points that settle a saddle, and its search for lower states, in the DFT code (97 atoms): 175 s on one H100.", "RPBE relaxation of a clean slab, 2 runs (96 atoms): 234 to 774 s each on 16 vCPUs (AMD EPYC).", "RPBE single point of a clean slab, with the search for lower states, in the DFT code (96 atoms): 645 s on 16 vCPUs (AMD EPYC).", "RPBE states of a free atom in the DFT code (1 atoms): 54 s on 8 vCPUs (Intel Xeon).", "RPBE points that settle a minimum, and its search for lower states, in the DFT code, 2 runs (97 atoms): 67 to 100 s each on one H100.", "RPBE points that settle a saddle, and its search for lower states, in the DFT code, 2 runs (97 atoms): 43 to 59 s each on one H100.", "RPBE single points that steer the search in the DFT code, 2 runs (97 atoms): 19 to 25 s each on one H100."]}